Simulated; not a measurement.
{"formula": "NbWO5", "space_group": "C2/c", "property": "altermagnetism and spin splitting", "method": {"name": "r²SCAN+U (U = 3 eV on W)", "program": "dft", "known_error": "Its classing of a given order agreed with a second analysis for all 137 antiferromagnets in our tests, so it is as sure as the calculated order and structure."}, "notes": ["These values belong to the calculated collinear order, which may well not be the real one, and another order would have others.", "In the calculated order, spins are opposed in half of the W–W pairs at 3.60 Å. The real crystal's pattern can be another.", "The values leave out spin–orbit coupling.", "The remaining notes are on the crystal's structure and ground state.", "The gap in r²SCAN+U may be too narrow, but a U on Mo or W can also open a gap in a crystal that is really a metal.", "The magnetic orders were compared without spin–orbit coupling, which is strong on W, and can change which is lowest.", "r²SCAN+U can choose the wrong magnetic order, or give one to a crystal that really has none.", "A U can give moments to a compound with one d electron that really has none, as it does the metal SrVO₃, and VO₂, whose ions really pair."], "caution": "The crystal's structure or ground state is in some doubt; see the notes after the results.", "structure": {"cell": {"a": 8.444, "b": 6.241, "c": 7.198, "beta": 115.28}, "sites": [["Nb", "4e", 0, 0.4767, 0.25], ["W", "4a", 0, 0, 0], ["O", "4e", 0, 0.142, 0.25], ["O", "8f", 0.0183, 0.3141, 0.9512], ["O", "8f", 0.2438, 0.032, 0.633]], "relaxed_in": "r²SCAN+U (U = 3 eV on W)", "starting_structure": "a calculated one from the Alexandria database"}, "values": {"is_altermagnet": false, "largest_spin_moment_within_a_sphere_μB": 0.42, "best_other_order_less_best_altermagnet_meV_per_magnetic_atom": -1.5}, "ground_state": {"method": "r²SCAN+U", "program": "dft", "energy_above_hull_meV_per_atom": 32, "magnetic_order": "antiferromagnetic"}, "notes_on_the_results": {"notes": ["It isn't an altermagnet, since a translation takes one spin's atoms to the other's, which makes the two spins' bands the same at every k-point. Of the orders that were searched, the best altermagnet lies 1.5 meV per W higher. That compares the best order of each sort on the structure and k-points of the search's rougher runs, and so leaves out what each gains by relaxing.", "The remaining notes are on the crystal's structure and ground state.", "Two compounds that might be among its lowest competing phases, W₈O₂₁ (from the Materials Project, space group Pbam, with 116 atoms in its primitive cell) and W₂₅O₇₃ (from the Materials Project, space group P2/c, with 196 atoms in its primitive cell), went uncalculated, so the energy above the hull may be too low."]}}